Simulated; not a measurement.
{"formula": "LaRhIn", "space_group": "P-62m", "property": "electric field gradients and quadrupole couplings", "method": {"name": "r²SCAN", "program": "dft", "known_error": "In our tests on 74 crystals, 83 quadrupole couplings of various elements lay typically 10% from the measured ones, and within 25% four times in five, though small ones can be far off."}, "notes": ["The gradients are for atoms at rest. Vzz is the tensor's principal value of largest size. A coupling is the size of eQVzz/h, for the isotope's tabulated quadrupole moment Q (Stone, IAEA, INDC(NDS)-0833, 2021). A site's number counts its element's sites in the structure's order.", "Spin–orbit coupling is left out, which can move the gradients at and beside In. In our tests it moved some heavy elements' by next to nothing, and Bi's in Bi₂Se₃ by over half.", "The remaining notes are on the crystal's structure and ground state.", "A real form can lie above another if it is made at high pressure or temperature. DFT can also misrank two forms, as r²SCAN puts rutile above anatase, and hcp Co above bcc."], "caution": "Some of these results are doubtful; see the notes after them.", "structure": {"cell": {"a": 7.655, "c": 4.123}, "sites": [["La", "3f", 0.4144, 0, 0], ["Rh", "1a", 0, 0, 0], ["Rh", "2d", "1/3", "2/3", 0.5], ["In", "3g", 0.7556, 0, 0.5]], "relaxed_in": "r²SCAN", "starting_structure": "a calculated one from the Materials Project"}, "values": {"sites": {"La": {"Vzz_1e21_V_per_m2": 5.98, "asymmetry": 0.39, "isotope": "139La", "quadrupole_coupling_size_MHz": 29.8, "highest_NQR_line_MHz": 6.28}, "Rh1": {"Vzz_1e21_V_per_m2": 3.51, "asymmetry": 0.0}, "Rh2": {"Vzz_1e21_V_per_m2": 11.7, "asymmetry": 0.0}, "In": {"Vzz_1e21_V_per_m2": 3.81, "asymmetry": 0.05, "Vzz_axis": "at right angles to c", "isotope": "115In", "quadrupole_coupling_size_MHz": 71.0, "highest_NQR_line_MHz": 11.8}}}, "ground_state": {"method": "r²SCAN", "program": "dft", "energy_above_hull_meV_per_atom": 14, "magnetic_order": "none"}, "notes_on_the_results": {"notes": ["Among the atoms of In, Vzz lies along 3 different directions.", "By Löwdin's projections, In's p orbital along the axis of Vzz holds 0.69 electrons, and the two across it 0.70 each on average. These counts move charge from anions to cations, so they compare only between sites with like neighbours, and to about 0.03 electron. In our tests an imbalance of under 0.2 electron followed the gradient poorly.", "At La, Rh1 and Rh2, a coarser mesh of k-points may change the gradient by up to a quarter, or by 0.04 × 10²¹ V/m² where it is small.", "The remaining notes are on the crystal's structure and ground state.", "The crystal lies 14 meV per atom above another structure of this formula, one built by analogy with a form of LuRhIn, in space group Pnma."]}, "run_times": {"this_property": ["r²SCAN single point with electric field gradients (9 atoms, 2,420 k-points): 19 s on 16 vCPUs (AMD EPYC).", "r²SCAN single point with electric field gradients (9 atoms, 1,296 k-points): 49 s on 4 vCPUs (AMD EPYC).", "r²SCAN single point (9 atoms, 588 k-points): 41 s on 4 vCPUs (AMD EPYC).", "Together these used 11 vCPU-minutes."]}}